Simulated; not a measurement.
{"formula": "Ti4Ga5Al", "space_group": "P4/m", "property": "electric field gradients and quadrupole couplings", "method": {"name": "r²SCAN", "program": "dft", "known_error": "In our tests on 74 crystals, 83 quadrupole couplings of various elements lay typically 10% from the measured ones, and within 25% four times in five, though small ones can be far off."}, "notes": ["The gradients are for atoms at rest. Vzz is the tensor's principal value of largest size. A coupling is the size of eQVzz/h, for the isotope's tabulated quadrupole moment Q (Stone, IAEA, INDC(NDS)-0833, 2021). A site's number counts its element's sites in the structure's order."], "caution": "Some of these results are doubtful; see the notes after them.", "values": {"sites": {"Ti": {"Vzz_1e21_V_per_m2": 2.62, "asymmetry": 0.8, "isotope": "49Ti", "quadrupole_coupling_size_MHz": 15.6, "highest_NQR_line_MHz": 3.12}, "Ga1": {"Vzz_1e21_V_per_m2": 10.4, "asymmetry": 0.0, "isotope": "69Ga", "quadrupole_coupling_size_MHz": 43.1, "highest_NQR_line_MHz": 21.6}, "Ga2": {"Vzz_1e21_V_per_m2": -7.03, "asymmetry": 0.99, "isotope": "69Ga", "quadrupole_coupling_size_MHz": 29.1, "highest_NQR_line_MHz": 16.7}, "Al": {"Vzz_1e21_V_per_m2": -2.33, "asymmetry": 0.0, "Vzz_axis": "along c", "isotope": "27Al", "quadrupole_coupling_size_MHz": 8.25, "highest_NQR_line_MHz": 2.47}}}, "structure": {"cell": {"a": 6.243, "c": 4}, "sites": [["Ti", "4j", 0.1952, 0.3725, 0], ["Ga", "1a", 0, 0, 0], ["Ga", "4k", 0.1068, 0.681, 0.5], ["Al", "1d", 0.5, 0.5, 0.5]], "relaxed_in": "r²SCAN", "starting_structure": "a calculated one, made by putting other elements into a structure from the Materials Project or the Crystallography Open Database and relaxing it with the learned potential PET-OMat"}, "ground_state": {"method": "r²SCAN", "program": "dft", "energy_above_hull_meV_per_atom": 0, "magnetic_order": "none"}, "notes_on_the_results": {"notes": ["By Löwdin's projections, Al's p orbital along the axis of Vzz holds 0.97 electrons, and the two across it 0.72 each on average. These counts move charge from anions to cations, so they compare only between sites with like neighbours, and to about 0.03 electron. In our tests such counts followed large changes of a gradient, but not always those of about 10%.", "At Ti, Ga1 and Ga2, a coarser mesh of k-points may change the gradient by up to a quarter, or by 0.04 × 10²¹ V/m² where it is small.", "Where the asymmetry is near 1, Vzz's sign and axis say little."]}, "run_times": {"this_property": ["r²SCAN single point with electric field gradients, 2 runs (10 atoms): 14 s (1,100 k-points) and 17 s (2,548 k-points) on 16 vCPUs (AMD EPYC).", "r²SCAN single point (10 atoms, 576 k-points): 27 s on 4 vCPUs (AMD EPYC).", "Together these used 10 vCPU-minutes."]}}